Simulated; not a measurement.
{"formula": "SrCaGaGeN", "space_group": "P2_1/m", "property": "orbital make-up of the electronic states", "method": {"name": "r²SCAN, with Löwdin's projections of the states", "program": "our DFT code", "known_error": "In our tests on 61 crystals, our DFT code and VASP agreed within 0.05 eV on a centre and 1 point on a share nine times in ten, but another choice of orbitals often changes a share by 10 to 60% of itself, and typically moves a centre by 0.1 eV, or by 0.3 for an early metal's d and 0.7 for a metal's p."}, "notes": ["Our DFT code projects the states on free atoms' orbitals, made orthogonal by Löwdin's method, and our own script averages over energy, so counts and shares are approximate.", "A shell's centre is the mean energy of the middle 80% of its filled states, over all its element's atoms, and its marks are the means around their 10% and 90% points. Its count includes its share of the bonds, so a formally empty shell has one too.", "What a shell has below the lowest energy that is counted, as in the 2s bands of N, O and F, is left out, so its count can be short.", "Energies are from the valence-band top, and states are counted down to −12 eV, or −17 for Ga 4s and Ge 4s. A shell may have gaps between its marks, so its centre is a mean and needn't be a level. Weight in a distant band can pull a mark far out, and the centre too.", "The shares of the highest filled and the lowest empty state are means over any states that are degenerate with them. Those within 0.3 eV can differ, since a flatter band nearby can outweigh that state.", "The rest of the states lies in shells that aren't named, such as most elements' outer s, or in no orbital, as between the atoms. Most metals' empty p shells aren't projected on, so their neighbours' counts and shares take in part of that weight.", "The empty d shells of Sr and Ca are projected on for the shares, and not for the counts.", "The d shells of Sr and Ca are wide enough to take in part of the neighbours' states, so their weight in the filled states can be too high."], "caution": "The crystal's structure or ground state is in some doubt; see the notes after the results.", "structure": {"cell": {"a": 6.769, "b": 3.995, "c": 8.494, "beta": 108.36}, "sites": [["Sr", "2e", 0.1914, 0.25, 0.3765], ["Ca", "2e", 0.1876, 0.25, 0.9669], ["Ga", "2e", 0.5345, 0.25, 0.7734], ["Ge", "2e", 0.6795, 0.25, 0.2882], ["N", "2e", 0.8276, 0.25, 0.8421]], "relaxed_in": "r²SCAN", "starting_structure": "a calculated one from the Open Quantum Materials Database"}, "values": {"filled_shells": {"Ga 4s": {"electrons_per_atom": 1.0, "centre_eV": -7.34, "lower_mark_eV": -12.6, "upper_mark_eV": -4.3}, "Ga 4p": {"electrons_per_atom": 1.9, "centre_eV": -3.81, "lower_mark_eV": -9.0, "upper_mark_eV": -1.3}, "Ge 4s": {"electrons_per_atom": 1.4, "centre_eV": -8.21, "lower_mark_eV": -9.7, "upper_mark_eV": -3.8}, "Ge 4p": {"electrons_per_atom": 3.6, "centre_eV": -2.0, "lower_mark_eV": -4.9, "upper_mark_eV": -1.0}, "N 2p": {"electrons_per_atom": 4.6, "centre_eV": -2.79, "lower_mark_eV": -4.6, "upper_mark_eV": -1.4}}, "shares_within_0.3_eV_of_the_valence_band_top_percent": {"Ge 4p": 55, "Ga 4p": 20, "N 2p": 17, "Sr 4d": 3, "Ca 3d": 2, "Ge 4s": 1, "the rest": 2}, "shares_within_0.3_eV_of_the_conduction_band_bottom_percent": {"Ga 4p": 32, "Sr 4d": 30, "Ca 3d": 19, "N 2p": 7, "Ge 4p": 5, "Ga 4s": 2, "the rest": 5}, "shares_of_the_highest_filled_state_percent": {"Ge 4p": 58, "Ga 4p": 20, "N 2p": 20, "the rest": 2}, "shares_of_the_lowest_empty_state_percent": {"Ga 4p": 37, "Sr 4d": 26, "Ca 3d": 23, "N 2p": 6, "Ga 4s": 2, "Ge 4p": 1, "the rest": 5}}, "ground_state": {"method": "r²SCAN", "program": "our DFT code", "energy_above_hull_meV_per_atom": 0, "magnetic_order": "none"}, "notes_on_the_results": {"notes": ["The remaining notes are on the crystal's structure and ground state.", "In r²SCAN, a gap as narrow as this crystal's is often half the real one, or less."]}, "run_times": {"this_property": ["Our DFT code, r²SCAN single point with density of states, 2 runs (10 atoms, 160 k-points, 882-point k-mesh for the density of states): 25 to 34 s each on 16 vCPUs (AMD EPYC).", "Of these, the runs added for the analysis of the shells (methods run: r²SCAN) used 6.7 vCPU-minutes.", "Of these, the runs added for the analysis of the band edges (methods run: r²SCAN) used 9.1 vCPU-minutes.", "A calculation may also rest on runs that weren't added for it."]}}